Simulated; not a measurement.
{"material": "amorphous Hf₅₉Ta₂₂Al₁₉ oxide", "nominal_atomic_percent": {"Al": 6.3, "Hf": 19.57, "O": 66.83, "Ta": 7.3}, "how_its_cells_were_made": "The learned potential PET-MAD-S 1.6 cooled 6 melts of about 102 atoms (starting temperature 4200 to 4500 K) at 92 to 99 K/ps, with its pressure corrected to DFT's, to 45% of their starting temperature, and then to 300 K in a few ps. VASP, in r²SCAN+rVV10 without spin, then relaxed each glass's atoms and volume at 0 K. Springs kept the hot anions from pairing. So fast a quench leaves more disorder than a real glass has, and the composition may really crystallise or unmix.", "cell": "Number 6 of 6. One cell's values scatter about the glass's.", "atoms_in_the_cell": {"Al": 6, "Hf": 20, "O": 69, "Ta": 8}, "structure": {"method": "A learned potential's quench, last relaxed in r²SCAN+rVV10 by our DFT code.", "cubic_cell_side_angstrom": 10.888, "positions_angstrom": {"Al": [[7.46, 2.16, 1.63], [5.05, 0.97, 5.09], [2.19, 6.92, 5.08], [0.43, 0.82, 10.34], [10.02, 0.16, 2.15], [0.9, 9.25, 5.3]], "Hf": [[6.99, 4.23, 9.63], [0.97, 5.87, 2.17], [3.22, 4.0, 9.31], [9.78, 3.94, 0.39], [8.58, 0.8, 9.62], [8.11, 9.0, 6.26], [5.28, 7.73, 3.49], [6.65, 5.24, 1.92], [8.54, 6.43, 4.2], [2.71, 0.93, 6.94], [4.28, 3.15, 1.45], [10.25, 3.28, 3.63], [1.66, 6.47, 8.03], [8.98, 5.64, 7.6], [3.91, 6.54, 0.28], [2.93, 4.06, 4.92], [4.88, 10.73, 1.89], [4.69, 8.7, 6.47], [1.83, 1.16, 3.65], [10.79, 9.09, 8.1]], "O": [[6.0, 1.86, 6.21], [3.62, 2.78, 7.55], [6.41, 8.61, 7.53], [4.85, 4.39, 5.62], [10.3, 6.7, 3.12], [3.44, 1.84, 4.99], [1.32, 4.47, 8.62], [10.35, 5.9, 0.61], [9.93, 0.7, 0.52], [10.52, 6.88, 8.04], [1.5, 8.3, 3.9], [6.23, 3.31, 2.36], [10.59, 1.28, 3.41], [7.29, 4.29, 7.44], [0.39, 3.93, 2.01], [5.25, 6.67, 1.79], [2.97, 4.57, 0.49], [6.88, 10.59, 9.62], [4.27, 10.55, 6.02], [4.47, 10.31, 10.81], [8.06, 6.76, 2.13], [0.51, 8.03, 1.22], [9.31, 4.35, 9.25], [9.32, 9.42, 2.23], [3.17, 6.09, 9.33], [5.47, 4.64, 0.28], [2.71, 6.85, 2.02], [8.99, 4.54, 4.45], [6.18, 8.84, 4.97], [7.94, 4.92, 0.42], [1.9, 10.88, 10.55], [8.07, 2.46, 10.76], [8.91, 3.16, 2.11], [9.15, 1.92, 8.13], [3.91, 2.33, 10.37], [8.39, 6.91, 6.17], [1.04, 1.97, 7.31], [3.97, 0.29, 8.54], [7.53, 6.37, 8.97], [10.25, 9.39, 6.14], [1.67, 10.82, 5.2], [1.73, 10.29, 7.88], [5.88, 1.37, 0.86], [8.5, 8.28, 10.73], [6.52, 6.15, 3.91], [1.38, 8.25, 9.24], [2.49, 5.61, 6.37], [5.1, 4.51, 8.68], [5.81, 0.43, 3.64], [1.1, 10.49, 2.31], [0.22, 2.58, 10.1], [8.15, 0.69, 2.44], [10.36, 10.75, 9.18], [3.43, 1.3, 2.25], [7.89, 10.77, 5.29], [3.92, 7.48, 4.99], [3.77, 8.47, 8.19], [1.54, 7.98, 6.4], [1.24, 2.93, 4.46], [6.31, 9.21, 2.33], [5.57, 7.68, 10.25], [10.24, 4.29, 6.77], [8.72, 9.01, 8.22], [2.98, 8.43, 0.26], [1.67, 5.54, 4.07], [3.64, 4.0, 3.09], [8.49, 8.52, 4.26], [6.32, 2.28, 8.95], [3.76, 9.3, 2.8]], "Ta": [[5.58, 3.48, 7.01], [10.69, 3.09, 8.12], [2.04, 8.83, 2.01], [9.48, 7.68, 1.31], [5.24, 0.95, 9.8], [7.08, 8.17, 9.37], [7.57, 10.1, 3.56], [2.86, 9.6, 9.48]]}}, "density": {"method": "The volume that VASP's r²SCAN+rVV10 gave after the learned potential's quench.", "known_error": "It was 4% from the measured density (root mean square) in 45 oxide glasses and dense films.", "g_per_cm3": 8.08}, "thermal_conductivity": {"method": "Calculated by the harmonic theory of Allen and Feldman, in r²SCAN+rVV10 without spin, by our plane-wave PAW DFT code. That relaxed the cell's atoms again at its volume, to 0.003 eV/Å, and found its force constants by perturbation theory, at 500 eV and Γ. They were interpolated to 4×4×4 wavevectors, with the long-ranged forces of the Born charges. A mode's diffusivity sums its couplings to the others by the heat flux, and we gave that sum's delta function a Gaussian's standard deviation of 1.2 meV, which is four spacings of the lower half of the modes. The modes have Bose–Einstein statistics, and the structure is frozen at every temperature. Anharmonicity, the long free paths of sound waves, any electrons' heat and a film's interfaces are left out.", "known_error": "It usually reads low, and it failed its check on films. For about 55 bulk oxide glasses at room temperature, it gave a median 0.8 of the measured value, and 0.65 to 1.1 for eight in ten. About a quarter of those were measured as diffusivities, which we multiplied by our own heat capacities. For 19 oxide and nitride films the median was 0.8 too, but that range was 0.5 to 1.6, and it predicted the changes between one laboratory's films no better than assuming none. In–Zn and In–Ga–Zn oxides read 0.45 to 0.75, and no oxide of Hf or Zr could be checked. Other temperatures are nearly unchecked, and the cold values can be much lower still, as Si₃N₄'s was at 100 K.", "at_300_k_w_per_m_k": 0.766, "along_x_y_and_z_at_300_k_w_per_m_k": [0.786, 0.753, 0.758], "by_temperature_w_per_m_k": {"100 K": 0.355, "150 K": 0.5, "200 K": 0.615, "250 K": 0.701, "300 K": 0.766, "400 K": 0.849, "500 K": 0.896, "600 K": 0.925}}, "dielectric_response": {"method": "Perturbation theory in r²SCAN+rVV10 by our DFT code, on a shifted 2×2×2 mesh, with the ions' part from the harmonic modes at Γ. One soft mode can dominate that part in a cell.", "known_error": "These weren't themselves checked against measurements. In 356 oxide cells both constants were a median 2% above those of a method in VASP, whose static constant erred by about 25% against measured oxides. That one was 1.6 to 1.8 times too high for five of nine films with much La or Zr, and only 0.4 to 0.6 of the four highest measured constants, those of Nb₂O₅, SrTa₂O₆, LaLuO₃ and a bismuth borate.", "electronic_dielectric_constant": 4.11, "static_dielectric_constant": 17.6, "mean_born_charges_e": {"Al": 3.04, "Hf": 4.93, "O": -2.39, "Ta": 5.99}}, "run_times": ["r²SCAN+rVV10 relaxation, perturbation theory with a field and Allen–Feldman sums in our DFT code (103 atoms): 781 s on 16 vCPUs (AMD EPYC)."]}